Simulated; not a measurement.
{"formula": "SiC", "space_group": "P6_3mc", "property": "a dopant's or impurity's charge states, levels and formation energy", "of": {"defect": "H on C's site", "site": ["C", "2a", 0, 0, 0.1874]}, "series": ["Guests on C's site in SiC (P6_3mc)", "H on C's site in different crystals"], "results": {"r²SCAN": {"method": {"name": "r²SCAN supercell at one k-point, searched from several starting structures in PBEsol, corrected for its size, and set against HSE06's band edges, with the energies of the states that are stable or nearly so from a larger supercell of 184 atoms", "program": "VASP 6.6.1 for the supercells and the alignment of the band edges, and our DFT code for the host's permittivities, gap in HSE06 and competing phases, with our own scripts for the search, the relaxations and the size correction", "known_error": "As it's run here, against 16 measured levels of s and p elements on a site (12 in Si or Ge), this method was 0.09 eV off on average, or 7% of the gap (34% at worst), where guessing mid-gap is 31% off. That passed our mark. It gave no value for 2 more. The tests of the method as it's run here weren't blind: the calculation, and our rules for which values count, were refined after results on those cases had been seen, though nothing was fitted to them. Formation energies were checked only for 8 interstitial 3d metals in Si, and were 0.43 eV (16%) from measured ones on average, and mostly too low.", "formation_energies": "They are VASP's, all lowered by 0.04 eV, which is our DFT code's difference from it on single points at a charge of +1, each with its own elements. That is because VASP's PAW files here are lighter."}, "values": {"host_band_gap_in_HSE06_eV": 3.14, "stable_charges": [3, 1, 0, -1], "further_charges_may_be_stable": true, "transition_levels": [{"charges": "+3/+1", "above_valence_band_eV": 0.9, "below_conduction_band_eV": 2.24}, {"charges": "+1/0", "above_valence_band_eV": 2.02, "below_conduction_band_eV": 1.12}, {"charges": "0/-1", "above_valence_band_eV": 2.74, "below_conduction_band_eV": 0.4}], "formation_energy_with_fermi_level_at_valence_band_top_eV": {"+3": 1.2, "+2": 2.17, "+1": 3.0, "0": 5.02, "-1": 7.75, "-2": 11.07, "-3": 14.86}, "formation_energy_with_fermi_level_in_mid_gap_eV": 4.56, "growth_for_these_energies": {"favours_the_defect": "most", "chemical_potentials_from_elements_at_0_K_eV": {"H": -0.71, "C": -0.59}, "in_equilibrium_with": ["H₂ gas at 1000 K and 1 bar", "elemental Si"]}, "unpaired_electrons": {"+3": 0, "+1": 0, "0": 1, "-1": 0}, "capture_of_a_carrier": {"charge_before": 0, "captures": "hole", "zero_phonon_line_eV": 2.02, "relaxation_energy_eV": 0.45, "mean_phonon_energy_meV": 76, "huang_rhys_factor": 5.9, "classical_barrier_to_nonradiative_capture_eV": 1.39, "emission_peak_if_radiative_eV": 1.58, "emission_width_at_300_K_eV": 0.46}}, "bader_charges": {"method": "Bader's partition of r²SCAN's density in our DFT code, on VASP's structures and spins, in units of e. They are usually much smaller than formal charges.", "by_the_cell's_charge": {"+3": {"guest": -0.58, "atom_that_it_replaces": -2.89, "nearest_neighbours": [{"element": "Si", "count": 3, "mean_charge": 2.69, "in_the_perfect_crystal": 2.89}]}, "+1": {"guest": -0.8, "atom_that_it_replaces": -2.89, "nearest_neighbours": [{"element": "Si", "count": 2, "mean_charge": 2.79, "in_the_perfect_crystal": 2.89}]}, "0": {"guest": -0.81, "atom_that_it_replaces": -2.89, "nearest_neighbours": [{"element": "Si", "count": 2, "mean_charge": 2.55, "in_the_perfect_crystal": 2.89}]}, "−1": {"guest": -0.76, "atom_that_it_replaces": -2.89, "nearest_neighbours": [{"element": "Si", "count": 2, "mean_charge": 2.31, "in_the_perfect_crystal": 2.89}]}}}, "second_code": {"method": "Our DFT code repeated the stable states in r²SCAN as single points on VASP's structures and spins, with its own PAW files and its own energies of the elements. It then searched each for a lower electronic state, with the spin free and the atoms held. The structures, the band edges, any change in a larger supercell and any hydrogen-like estimate are taken from the first calculation, so those aren't checked.", "levels_above_valence_band": {"(+3/+1)": {"VASP_eV": 0.9, "dft_eV": 0.92, "difference_as_percent_of_the_gap": 0.7}, "(+1/0)": {"VASP_eV": 2.02, "dft_eV": 2.03, "difference_as_percent_of_the_gap": 0.3}, "(0/−1)": {"VASP_eV": 2.74, "dft_eV": 2.73, "difference_as_percent_of_the_gap": -0.1}}, "formation_energy_from_the_elements_in_mid_gap": {"VASP_eV": 4.49, "dft_eV": 4.44, "difference_as_percent": -1.0}, "search_by_charge": {"+3": "It found no state more than 0.05 eV lower.", "+1": "It found no state more than 0.05 eV lower.", "0": "It found no state more than 0.05 eV lower.", "−1": "It found no state more than 0.05 eV lower."}}, "g0w0": {"method": "Our DFT code ran G₀W₀ from r²SCAN, without spin–orbit coupling, on the host's own cell, with a k-mesh of 6×6×2, and on the defect's closed shells, with the supercell's 96 sites and one k-point. A closed shell's quasiparticle gives the level with the atoms held, and our own code corrects that for the cell's size, taking its charge as a point. VASP's energy of the relaxation that follows is added where an electron leaves, and subtracted where one arrives. A level that takes several electrons at once is the mean of its steps. These levels weren't converged in the cell's size or checked against measurements, and a d or f level can depend strongly on the functional from which G₀W₀ starts.", "host's_gap_eV": 3.47, "levels": {"(+3/+1)": {"r²SCAN's_level_as_percent_of_HSE06's_gap": 29, "G₀W₀'s_level_above_its_valence_band_eV": 0.92, "as_percent_of_its_gap": 26, "steps": [{"from_charge": 3, "to_charge": 2, "G₀W₀'s_level_with_the_atoms_held_eV": 1.61, "r²SCAN's_relaxation_energy_eV": 0.68, "change_in_a_larger_supercell_eV": 0.14}, {"from_charge": 1, "to_charge": 2, "G₀W₀'s_level_with_the_atoms_held_eV": -0.06, "r²SCAN's_relaxation_energy_eV": 0.76, "change_in_a_larger_supercell_eV": 0.06}]}, "(+1/0)": {"r²SCAN's_level_as_percent_of_HSE06's_gap": 64, "G₀W₀'s_level_above_its_valence_band_eV": 2.16, "as_percent_of_its_gap": 62, "steps": [{"from_charge": 1, "to_charge": 0, "G₀W₀'s_level_with_the_atoms_held_eV": 2.52, "r²SCAN's_relaxation_energy_eV": 0.37, "change_in_a_larger_supercell_eV": 0.01}]}, "(0/−1)": {"r²SCAN's_level_as_percent_of_HSE06's_gap": 87, "G₀W₀'s_level_above_its_valence_band_eV": 2.77, "as_percent_of_its_gap": 80, "steps": [{"from_charge": -1, "to_charge": 0, "G₀W₀'s_level_with_the_atoms_held_eV": 2.32, "r²SCAN's_relaxation_energy_eV": 0.45, "change_in_a_larger_supercell_eV": 0.01}]}}}}, "HSE06": {"method": {"name": "HSE06 supercell at one k-point, with the atoms relaxed from where r²SCAN left them after a search in PBEsol, and corrected for its size, with r²SCAN's changes of energy in a larger supercell of 184 atoms", "program": "Our DFT code, after the semilocal runs in VASP 6.6.1, with our own scripts for the search, the relaxations and the size correction", "known_error": "As it's run here, against 18 measured levels of s and p elements on a site (13 in Si or Ge), this method was 0.08 eV off on average, or 9% of the gap (36% at worst), and mostly too high, where guessing mid-gap is 32% off. That passed our mark. The tests of the method as it's run here weren't blind: the calculation, and our rules for which values count, were refined after results on those cases had been seen, though nothing was fitted to them."}, "values": {"host_band_gap_eV": 3.14, "stable_charges": [3, 1, 0, -1], "transition_levels": [{"charges": "+3/+1", "above_valence_band_eV": 0.85, "below_conduction_band_eV": 2.29}, {"charges": "+1/0", "above_valence_band_eV": 1.99, "below_conduction_band_eV": 1.15}, {"charges": "0/-1", "above_valence_band_eV": 2.61, "below_conduction_band_eV": 0.53}], "capture_of_a_carrier": {"charge_before": 0, "captures": "hole", "zero_phonon_line_eV": 1.99, "relaxation_energy_eV": 0.42, "mean_phonon_energy_meV": 80, "huang_rhys_factor": 5.3, "classical_barrier_to_nonradiative_capture_eV": 1.47, "emission_peak_if_radiative_eV": 1.57, "emission_width_at_300_K_eV": 0.45}}}, "DD-RSH-CAM": {"method": {"name": "DD-RSH-CAM supercell at one k-point, with the atoms relaxed from where r²SCAN left them after a search in PBEsol, and corrected for its size, with r²SCAN's changes of energy in a larger supercell of 184 atoms", "program": "Our DFT code, after the semilocal runs in VASP 6.6.1, with our own scripts for the search, the relaxations and the size correction", "known_error": "As it's run here, against 16 measured levels of s and p elements on a site (13 in Si or Ge), this method was 0.10 eV off on average, or 10% of the gap (42% at worst), and mostly too high, where guessing mid-gap is 31% off. That passed our mark. It gave no value for 2 more. The tests of the method as it's run here weren't blind: the calculation, and our rules for which values count, were refined after results on those cases had been seen, though nothing was fitted to them."}, "values": {"host_band_gap_eV": 3.34, "stable_charges": [3, 1, 0, -1], "transition_levels": [{"charges": "+3/+1", "above_valence_band_eV": 0.98, "below_conduction_band_eV": 2.36}, {"charges": "+1/0", "above_valence_band_eV": 2.12, "below_conduction_band_eV": 1.21}, {"charges": "0/-1", "above_valence_band_eV": 2.73, "below_conduction_band_eV": 0.61}], "capture_of_a_carrier": {"charge_before": 0, "captures": "hole", "zero_phonon_line_eV": 2.12, "relaxation_energy_eV": 0.41, "mean_phonon_energy_meV": 80, "huang_rhys_factor": 5.1, "classical_barrier_to_nonradiative_capture_eV": 1.79, "emission_peak_if_radiative_eV": 1.71, "emission_width_at_300_K_eV": 0.45}}}}, "agreement": "The functionals r²SCAN, HSE06 and DD-RSH-CAM agree that this defect can turn positive (a donor level) or negative (an acceptor level), and that it is stable at a charge of +3, +1, 0 and −1. A level counts here however deep it is, and needn't dope the crystal. Further charges may be stable in r²SCAN. Of the levels that can be compared, (0/−1) differs most: r²SCAN, HSE06 and DD-RSH-CAM put it 87%, 83% and 82% of the way up their gaps, and differ by 5% of the gap. These results aren't independent: the hybrids start from r²SCAN's structures and spins, or from each other's, and try no other charge, and r²SCAN takes HSE06's band edges.", "formation_energy_from_the_elements_in_mid_gap": {"about": "The guest comes from its element at 0 K, and any atom that it replaces returns to its own, so no compound limits their chemical potentials. The Fermi level is in the middle of HSE06's gap, and each method has its own lowest charge there. The elements have r²SCAN's structures and magnetic orders in each method, but for weak moments and moves worth under 0.05 eV, and any change that r²SCAN found in a larger supercell is added in each. Unless it's noted otherwise, the r²SCAN and rev-vdW-DF2 values are VASP's, shifted by our DFT code's difference from it on single points in r²SCAN. The HSE06 value comes from the same code and supercells as its levels, with no dispersion forces. The rev-vdW-DF2 value comes from single points in VASP on r²SCAN's structures and spins, at each charge within 0.5 eV of the lowest in r²SCAN. HSE06's and rev-vdW-DF2's formation energies haven't been checked against measurements.", "r²SCAN": {"program": "VASP, shifted towards our DFT code", "charge": 1, "energy_eV": 4.44}, "HSE06": {"program": "our DFT code", "charge": 1, "energy_eV": 4.52, "by_charge_with_fermi_level_at_valence_band_top_eV": {"+3": 1.26, "+1": 2.95, "0": 4.93, "−1": 7.55}}, "rev-vdW-DF2": {"program": "VASP, shifted towards our DFT code", "charge": 1, "energy_eV": 4.13}, "agreement": {"on_the_sign": "they agree", "spread_eV": 0.39, "spread_as_percent_of_the_mean_size": 9}}, "explaining_quantities": {"about": "These are for the first supercell, and the charges that came out stable, except those whose energy is only an estimate. Each functional relaxes from the last one's structure, and stops once it's predicted to gain under 8 meV more (16 in r²SCAN, after its first step), so distances may be a few hundredths of an Å off its own minimum, or still the last one's. One k-point can split bonds that should be equal, by as much as 6% for a soft centre in a narrow gap, and so a splitting of that size doesn't show a real distortion. A guest's move off its site may be false too. Orbitals are Kohn–Sham ones at the supercell's one k-point, which misses the band edges, and count from that functional's own valence-band top with no correction for the cell's charge, so they aren't transition levels. The nearest atoms needn't all be bonded.", "host_band_edges_on_r²SCAN's_structure_with_the_mean_potentials_aligned": {"r²SCAN": {"valence_band_top_eV": 0.0, "conduction_band_bottom_eV": 2.61}, "HSE06": {"valence_band_top_eV": -0.48, "conduction_band_bottom_eV": 2.66}}, "host_static_permittivity_in_r²SCAN_principal_values": [9.8, 9.8, 10.4], "r²SCAN": {"moments_and_shares": "within VASP's atomic spheres", "nearest_atoms_of_the_replaced_atom_Å": {"Si": [1.89, 1.89, 1.89, 1.89]}, "by_charge": {"+3": {"no_atom_moved_in_this_functional": true, "nearest_atoms_Å": {"Si": [1.95, 1.98, 2.2, 2.48]}, "guest_off_its_site_Å": 0.23, "largest_move_of_a_host_atom_Å": 0.39, "the_cell's_moment_μB": 0, "highest_filled_orbital": {"eV": -0.35, "percent_on_the_guest": 0}, "lowest_empty_orbital": {"eV": 1.72, "percent_on_the_guest": 2}}, "+1": {"no_atom_moved_in_this_functional": true, "nearest_atoms_Å": {"Si": [1.64, 1.66], "C": [2.51, 2.52]}, "guest_off_its_site_Å": 1.01, "largest_move_of_a_host_atom_Å": 0.23, "the_cell's_moment_μB": 0, "highest_filled_orbital": {"eV": 0.17, "percent_on_the_guest": 7}, "lowest_empty_orbital": {"eV": 1.96, "percent_on_the_guest": 3}}, "0": {"no_atom_moved_in_this_functional": true, "nearest_atoms_Å": {"Si": [1.63, 1.65, 2.5, 2.5]}, "guest_off_its_site_Å": 0.93, "largest_move_of_a_host_atom_Å": 0.18, "the_cell's_moment_μB": 1, "moment_on_the_guest_μB": -0.01, "highest_filled_orbital": {"eV": 1.42, "percent_on_the_guest": 2}, "lowest_empty_orbital": {"eV": 2.4, "percent_on_the_guest": 2}}, "-1": {"no_atom_moved_in_this_functional": true, "nearest_atoms_Å": {"Si": [1.62, 1.64, 2.37, 2.39]}, "guest_off_its_site_Å": 0.88, "largest_move_of_a_host_atom_Å": 0.24, "the_cell's_moment_μB": 0, "highest_filled_orbital": {"eV": 1.74, "percent_on_the_guest": 2}, "lowest_empty_orbital": {"eV": 2.82, "percent_on_the_guest": 0}}}}, "HSE06": {"moments_and_shares": "Hirshfeld's and Voronoi's, in our DFT code", "nearest_atoms_of_the_replaced_atom_Å": {"Si": [1.89, 1.89, 1.89, 1.89]}, "by_charge": {"+3": {"nearest_atoms_Å": {"Si": [1.97, 1.99, 2.24, 2.51]}, "guest_off_its_site_Å": 0.24, "largest_move_of_a_host_atom_Å": 0.42, "the_cell's_moment_μB": 0, "highest_filled_orbital": {"eV": -0.36, "percent_on_the_guest": 0}, "lowest_empty_orbital": {"eV": 2.44, "percent_on_the_guest": 14}}, "+1": {"nearest_atoms_Å": {"Si": [1.64, 1.66], "C": [2.5, 2.51]}, "guest_off_its_site_Å": 1.03, "largest_move_of_a_host_atom_Å": 0.24, "the_cell's_moment_μB": 0, "highest_filled_orbital": {"eV": 0.28, "percent_on_the_guest": 9}, "lowest_empty_orbital": {"eV": 2.64, "percent_on_the_guest": 14}}, "0": {"nearest_atoms_Å": {"Si": [1.62, 1.65, 2.52, 2.52]}, "guest_off_its_site_Å": 0.93, "largest_move_of_a_host_atom_Å": 0.19, "the_cell's_moment_μB": 1, "moment_on_the_guest_μB": 0.05, "highest_filled_orbital": {"eV": 1.68, "percent_on_the_guest": 15}, "lowest_empty_orbital": {"eV": 2.96, "percent_on_the_guest": 12}}, "-1": {"nearest_atoms_Å": {"Si": [1.61, 1.64, 2.37, 2.39]}, "guest_off_its_site_Å": 0.87, "largest_move_of_a_host_atom_Å": 0.24, "the_cell's_moment_μB": 0, "highest_filled_orbital": {"eV": 1.91, "percent_on_the_guest": 13}, "lowest_empty_orbital": {"eV": 3.44, "percent_on_the_guest": 8}}}}, "DD-RSH-CAM": {"moments_and_shares": "Hirshfeld's and Voronoi's, in our DFT code", "nearest_atoms_of_the_replaced_atom_Å": {"Si": [1.89, 1.89, 1.89, 1.89]}, "by_charge": {"+3": {"nearest_atoms_Å": {"Si": [1.97, 1.99, 2.24, 2.51]}, "guest_off_its_site_Å": 0.24, "largest_move_of_a_host_atom_Å": 0.42, "the_cell's_moment_μB": 0, "highest_filled_orbital": {"eV": -0.36, "percent_on_the_guest": 0}, "lowest_empty_orbital": {"eV": 2.68, "percent_on_the_guest": 14}}, "+1": {"nearest_atoms_Å": {"Si": [1.64, 1.66], "C": [2.5, 2.51]}, "guest_off_its_site_Å": 1.03, "largest_move_of_a_host_atom_Å": 0.24, "the_cell's_moment_μB": 0, "highest_filled_orbital": {"eV": 0.3, "percent_on_the_guest": 10}, "lowest_empty_orbital": {"eV": 2.89, "percent_on_the_guest": 14}}, "0": {"nearest_atoms_Å": {"Si": [1.62, 1.65, 2.52, 2.53]}, "guest_off_its_site_Å": 0.93, "largest_move_of_a_host_atom_Å": 0.18, "the_cell's_moment_μB": 1, "moment_on_the_guest_μB": 0.05, "highest_filled_orbital": {"eV": 1.7, "percent_on_the_guest": 15}, "lowest_empty_orbital": {"eV": 3.2, "percent_on_the_guest": 12}}, "-1": {"nearest_atoms_Å": {"Si": [1.61, 1.64, 2.38, 2.39]}, "guest_off_its_site_Å": 0.87, "largest_move_of_a_host_atom_Å": 0.23, "the_cell's_moment_μB": 0, "highest_filled_orbital": {"eV": 1.92, "percent_on_the_guest": 13}, "lowest_empty_orbital": {"eV": 3.68, "percent_on_the_guest": 8}}}}}, "structure": {"host": {"relaxed_in": "r²SCAN", "relaxed_by": "our DFT code", "cell": {"a": 3.078, "c": 10.077}, "sites": [["Si", "2a", 0, 0, 0], ["Si", "2b", "1/3", "2/3", 0.2501], ["C", "2a", 0, 0, 0.1874], ["C", "2b", "1/3", "2/3", 0.4381]], "starting_structure": "a calculated one from the Alexandria database"}, "defect_in_r²SCAN": {"supercell_vectors_Å": [[0.0, 0.0, 10.077], [9.233, 5.331, 0.0], [0.0, 10.662, 0.0]], "the_16_nearest_atoms_from_the_guest_by_charge_Å": {"+3": [["Si", 1.59, -1.02, 0.5], ["Si", -0.1, 1.91, 0.5], ["Si", -1.85, -1.06, 0.52], ["Si", -0.1, -0.05, -2.48], ["C", 1.43, -0.94, 2.33], ["C", -0.11, 1.73, 2.33], ["Si", -0.1, -0.05, 2.95], ["C", 2.96, -0.04, -0.21], ["C", 1.44, 2.6, -0.21], ["C", -1.65, -0.94, 2.33], ["C", 1.41, -2.71, -0.22], ["C", -1.65, 2.59, -0.22], ["C", -1.63, -2.71, -0.22], ["C", -3.17, -0.03, -0.22], ["C", 1.45, 0.85, -2.72], ["C", -0.11, -1.84, -2.71]], "+1": [["Si", -0.99, -0.56, 1.19], ["Si", 0.62, 0.36, -1.49], ["C", 0.69, -1.41, -1.96], ["C", -0.85, -2.3, 0.57], ["C", -0.88, 1.31, -1.96], ["C", -2.42, 0.42, 0.57], ["Si", 2.26, -0.33, 1.29], ["Si", 0.83, 2.13, 1.3], ["Si", -0.86, -2.28, -1.32], ["Si", -2.41, 0.41, -1.32], ["C", 2.2, -2.15, 0.6], ["C", -0.77, 2.99, 0.6], ["C", 2.2, 1.28, -1.86], ["C", -0.81, -0.46, 3.06], ["C", -2.38, -1.37, -1.93], ["Si", 2.24, -2.24, -1.29]], "0": [["Si", 0.61, 0.36, -1.46], ["Si", -0.99, -0.57, 1.19], ["Si", 2.15, -0.33, 1.22], ["Si", 0.78, 2.04, 1.22], ["C", 0.64, -1.42, -2.01], ["C", -0.92, 1.28, -2.01], ["C", -0.91, -2.33, 0.54], ["C", -2.47, 0.38, 0.54], ["Si", -0.89, -2.3, -1.35], ["Si", -2.44, 0.38, -1.35], ["C", 2.13, -2.18, 0.55], ["C", -0.83, 2.94, 0.55], ["C", 2.19, 1.27, -1.96], ["C", -0.9, -0.51, 3.08], ["Si", 2.18, -2.26, -1.34], ["C", -2.43, -1.4, -1.97]], "-1": [["Si", 0.62, 0.41, -1.44], ["Si", -0.94, -0.59, 1.21], ["Si", 2.02, -0.33, 1.19], ["Si", 0.76, 1.97, 1.12], ["C", 0.61, -1.4, -2.03], ["C", -2.48, 0.35, 0.53], ["C", -0.95, 1.27, -2.05], ["C", -0.96, -2.35, 0.52], ["Si", -0.92, -2.29, -1.36], ["Si", -2.45, 0.37, -1.36], ["C", 2.08, -2.19, 0.52], ["C", -0.86, 2.92, 0.52], ["C", 2.19, 1.28, -2.04], ["C", -0.96, -0.55, 3.1], ["Si", 2.13, -2.26, -1.37], ["Si", -0.91, 3.01, -1.37]]}}}, "notes": {"on all the methods": ["Charges from +3 to −3 were calculated, in a supercell of 96 atoms whose images lie 10.1 Å apart. There, at one mean-value k-point, away from Γ, VASP relaxed 116 defect structures with PBEsol, and then, with r²SCAN, the best at each charge that the defect held. A relaxation stops, often at its first step in the second functional, once it is predicted to gain under 4 meV more in the first or 8 meV in the second (16 after its first step), and that gain is counted. One that runs out of steps may have up to 50 meV left. The size correction (after Kumagai and Oba) uses a static permittivity of 9.8 to 10.4 by axis. Of the structures in PBEsol, 56 began from random distortions on the reported site, at charges of +3, +2, +1, 0, −1 and −2. Where PBEsol left other forms near the best there, the lowest few were relaxed in r²SCAN too. Last, six in PBEsol began from the best structure of a nearby charge. That stage found no clearly lower state that is counted. Since the first supercell's size can decide between close structures, one more of them, at a charge of +3, was relaxed in r²SCAN in a larger one too. No clearly lower state came of that. Each of two sites of C had its own search through the charges. The numbers here are for the site C1, on which the defect costs least in r²SCAN, to within 0.05 eV, at a charge of 0.", "The levels on the other site are only for information, and are from r²SCAN's energies in the first supercell, counted from HSE06's valence-band top. On C2 it costs 0.11 eV more in mid-gap, and has (+3/+2) at 0.83 eV; (+2/+1) at 0.88 eV; (+1/0) at 2.05 eV; (0/−1) at 2.72 eV.", "Only the nearest neighbours are listed, so longer bonds may be left out.", "An element's sites are numbered in the order in which the structure lists them.", "Every value leaves out spin–orbit coupling, which in r²SCAN hardly changes the host's gap.", "The host was relaxed with its symmetry kept. On a coarser k-mesh that both codes took, VASP's gap with the supercell's PAW files differs from our DFT code's in HSE06 by +0.004 eV (+0.1%), and in DD-RSH-CAM by +0.027 eV (+0.8%).", "DD-RSH-CAM's share of exact exchange comes from the electronic permittivity in r²SCAN, and wasn't made self-consistent. Fitted to the screening in the random-phase approximation on r²SCAN's bands, its inverse range is 1.45 Å⁻¹.", "The search can still miss a lower structure. In 91 settled defects of a random sample, twelve further random starting structures at each charge that they held lowered the least energy at some Fermi level by over 0.1 eV in 11, in r²SCAN's first supercell. The median of those falls was 0.4 eV (17% of the gap), and the largest 1.9 eV. Counting unstable charges too, 27 of 424 states fell by over 0.1 eV. This record's values include no such further random structures.", "To scale any error here, 0.1 eV is 3.2% of this crystal's gap in HSE06. The tests and other runs of ours that the methods' notes cite mostly used earlier builds of the programs."], "on r²SCAN": ["Aligned by the mean electrostatic potential, HSE06's valence-band top lies 0.48 eV below r²SCAN's, and its conduction-band bottom 0.05 eV above r²SCAN's, whose gap is 2.61 eV with the supercell's settings. Unless it is said below, a deep level stays put while those edges move, so its depth changes by that edge's shift.", "With r²SCAN, VASP also relaxed the states that are stable or nearly so in a larger supercell, of 184 atoms whose images lie 13.0 Å apart, and corrected them likewise. That changed their energies by −0.14 eV at +3, 0.00 eV at +2, +0.06 eV at +1, +0.07 eV at 0, +0.08 eV at −1 and 0.00 eV at −2. The results include those changes, while the structures and the relaxation that follows a capture are the first cell's. Any other charge takes the change of the nearest one that was repeated. Counting from the valence-band top, the first cell alone gave (+3/+1) at 0.80 eV; (+1/0) at 2.01 eV; (0/−1) at 2.73 eV.", "The level (+3/+1) takes more than one electron at once, but there the charge +2 lies 0.07 eV higher, so near that a negative U isn't shown.", "At a charge of +3, it has 3 Si at 1.95 to 2.20 Å, where C had 4 Si at 1.89 Å (of which 1 Si is now 2.48 Å away). At a charge of +1, it has 2 Si at 1.65 Å, where C had 4 Si at 1.89 Å (of which 2 Si are now 2.63 Å away), and lies 1.0 Å off the site. At a charge of 0, with one unpaired electron and 59% of the atoms' spin on two Si, it has 2 Si at 1.64 Å, where C had 4 Si at 1.89 Å (of which 2 Si are now 2.50 Å away), and lies 0.9 Å off the site. At a charge of −1, it has 2 Si at 1.63 Å, where C had 4 Si at 1.89 Å (of which 2 Si are now 2.38 Å away), and lies 0.9 Å off the site.", "At a charge of 0 the defect can capture a hole from the valence-band top, which frees 2.02 eV. The atoms then move, by 1.1 amu^½ Å in mass-weighted distance, and give 0.45 eV to phonons, so the emission peaks at 1.58 eV. Of that relaxation, 0.09 eV is the correction for the cell's size, mostly for the ions' polarisation beyond it. The motion and its forces are only those within the cell. By the forces that set off that motion, the phonons' mean energy is 76 meV, and so the Huang–Rhys factor is 5.9. That makes the band 0.43 eV wide at half its height in the cold, and 0.46 eV at 300 K. The two states' parabolas cross 1.4 eV up, which is the classical barrier to capture without light. Any error in HSE06's gap passes into these energies. Stiff modes rule the phonons' mean energy, so the Huang–Rhys factor is a lower bound. In our tests of an earlier version of this method in GaN, emission peaks were 0.15 to 0.9 eV too low, or 4 to 26% of its gap.", "H₂ is taken as no richer than at 1000 K and 1 bar, and all else is at 0 K.", "The size correction reaches 1.9 eV in the first supercell, so the energy at a charge of +3 and −3 is less sure. HSE06 often makes so wide a gap too narrow, by a few tenths of an eV or, in the widest, by over 2 eV, so levels may lie further from one edge or both than is given, and one just inside the true gap may be missed. The edges' error also passes into the formation energies of charged states, and of those with a shallow or localised carrier.", "The chemical potentials rest on energies at 0 K in r²SCAN, by our DFT code, of the elements, the host and any competing phases, each relaxed within its symmetry and searched for lower magnetic states in small cells. Those phases were picked from lists of known and predicted crystals by earlier calculations and learned potentials' estimates, so one may have been missed. Unmeasured cells that seem to be only the host with a little of the guest weren't counted."], "on HSE06": ["Our DFT code then relaxed the perfect cell and eight of the defect's structures in HSE06, on the same lattice. The perfect cell's atoms hardly moved. The valence-band top and the gap of 3.14 eV are HSE06's by our DFT code for the crystal's own cell, whose atoms were relaxed likewise, but on a k-mesh and with its symmetry kept. That hardly changed the gap.", "At each structure's end our DFT code searched for a lower electronic state, with the net spin free. The atoms were held in that search, so it can miss a state that is lower only once they have moved. For the states that count it found none more than 0.03 eV lower.", "With r²SCAN, VASP also relaxed the states that are stable or nearly so in a larger supercell, of 184 atoms whose images lie 13.0 Å apart, and corrected them likewise. That changed their energies by −0.14 eV at +3, 0.00 eV at +2, +0.06 eV at +1, +0.07 eV at 0, +0.08 eV at −1 and 0.00 eV at −2. HSE06 wasn't run in that cell, and its energies at those charges are given the same changes. Any other charge takes the change of the nearest one that was repeated.", "As the Fermi level rises through the gap, the defect's charge goes from +3 to +1, then 0, then −1. (+3/+1) lies 0.85 eV above the valence-band top and 2.29 eV below the conduction-band bottom. It takes more than one electron at once (negative U), and there the charge +2 lies 0.15 eV higher. (+1/0) lies 1.99 eV above the valence-band top and 1.15 eV below the conduction-band bottom. (0/−1) lies 2.61 eV above the valence-band top and 0.53 eV below the conduction-band bottom.", "Counting from the valence-band top, the study from r²SCAN's energies, in the same gap, has (+3/+1) at 0.90 eV; (+1/0) at 2.02 eV; (0/−1) at 2.74 eV.", "At a charge of +3, it has 3 Si at 1.97 to 2.24 Å, where C had 4 Si at 1.89 Å (of which 1 Si is now 2.51 Å away). At a charge of +1, it has 2 Si at 1.65 Å, where C had 4 Si at 1.89 Å (of which 2 Si are now 2.67 Å away), and lies 1.0 Å off the site. At a charge of 0, with one unpaired electron and 42% of the atoms' spin on two Si, it has 2 Si at 1.62 to 1.65 Å, where C had 4 Si at 1.89 Å (of which 2 Si are now 2.52 Å away), and lies 0.9 Å off the site. At a charge of −1, it has 2 Si at 1.61 to 1.64 Å, where C had 4 Si at 1.89 Å (of which 2 Si are now 2.38 Å away), and lies 0.9 Å off the site.", "At a charge of −3 it can rearrange, but the best such structure that was found misses being stable by 0.70 eV where it comes nearest: it has 3 Si at 1.69 to 1.73 Å, where C had 4 Si at 1.89 Å (of which 1 Si is now 2.46 Å away), and lies 0.9 Å off the site.", "The defect's own relaxation in HSE06 gained 0.01 eV at +3, 0.01 eV at +2, 0.01 eV at +1, 0.00 eV at 0, 0.00 eV at −1, 0.00 eV at −2 and 0.01 eV at −3.", "At a charge of 0 the defect can capture a hole from the valence-band top, which frees 1.99 eV. The atoms then move, by 1.1 amu^½ Å in mass-weighted distance, and give 0.42 eV to phonons, so the emission peaks at 1.57 eV. Of that relaxation, 0.10 eV is the correction for the cell's size, mostly for the ions' polarisation beyond it. The motion and its forces are only those within the cell. By the forces that set off that motion, the phonons' mean energy is 80 meV, and so the Huang–Rhys factor is 5.3. That makes the band 0.43 eV wide at half its height in the cold, and 0.45 eV at 300 K. The two states' parabolas cross 1.5 eV up, which is the classical barrier to capture without light. Any error in HSE06's gap passes into these energies. Stiff modes rule the phonons' mean energy, so the Huang–Rhys factor is a lower bound. This hybrid's light, as it's calculated here, wasn't checked against measurement.", "HSE06 often makes so wide a gap too narrow, by a few tenths of an eV or, in the widest, by over 2 eV, so levels may lie further from one edge or both than is given, and one just inside the true gap may be missed."], "on DD-RSH-CAM": ["Our DFT code then relaxed the perfect cell and eight of the defect's structures in DD-RSH-CAM, on the same lattice. The perfect cell's atoms hardly moved. The valence-band top and the gap of 3.34 eV are DD-RSH-CAM's by our DFT code for the crystal's own cell, whose atoms were relaxed likewise, but on a k-mesh and with its symmetry kept. That hardly changed the gap. DD-RSH-CAM's share of exact exchange falls from 100% at short range to 15% at long range, which is the inverse of the crystal's electronic permittivity, and is half way between at 0.3 Å.", "At each structure's end our DFT code searched for a lower electronic state, with the net spin free. The atoms were held in that search, so it can miss a state that is lower only once they have moved. For the states that count it found none more than 0.03 eV lower.", "With r²SCAN, VASP also relaxed the states that are stable or nearly so in a larger supercell, of 184 atoms whose images lie 13.0 Å apart, and corrected them likewise. That changed their energies by −0.14 eV at +3, 0.00 eV at +2, +0.06 eV at +1, +0.07 eV at 0, +0.08 eV at −1 and 0.00 eV at −2. DD-RSH-CAM wasn't run in that cell, and its energies at those charges are given the same changes. Any other charge takes the change of the nearest one that was repeated.", "As the Fermi level rises through the gap, the defect's charge goes from +3 to +1, then 0, then −1. (+3/+1) lies 0.98 eV above the valence-band top and 2.36 eV below the conduction-band bottom. It takes more than one electron at once (negative U), and there the charge +2 lies 0.15 eV higher. (+1/0) lies 2.12 eV above the valence-band top and 1.21 eV below the conduction-band bottom. (0/−1) lies 2.73 eV above the valence-band top and 0.61 eV below the conduction-band bottom.", "Counting from the valence-band top, the study from r²SCAN's energies, in HSE06's gap of 3.1 eV, has (+3/+1) at 0.90 eV; (+1/0) at 2.02 eV; (0/−1) at 2.74 eV. That puts (+3/+1) 2.24 eV, (+1/0) 1.12 eV and (0/−1) 0.40 eV below HSE06's conduction-band bottom.", "At a charge of +3, it has 3 Si at 1.97 to 2.24 Å, where C had 4 Si at 1.89 Å (of which 1 Si is now 2.51 Å away). At a charge of +1, it has 2 Si at 1.65 Å, where C had 4 Si at 1.89 Å (of which 2 Si are now 2.67 Å away), and lies 1.0 Å off the site. At a charge of 0, with one unpaired electron and 42% of the atoms' spin on two Si, it has 2 Si at 1.62 to 1.65 Å, where C had 4 Si at 1.89 Å (of which 2 Si are now 2.52 Å away), and lies 0.9 Å off the site. At a charge of −1, it has 2 Si at 1.61 to 1.64 Å, where C had 4 Si at 1.89 Å (of which 2 Si are now 2.38 Å away), and lies 0.9 Å off the site.", "At a charge of −3 it can rearrange, but the best such structure that was found misses being stable by 0.55 eV where it comes nearest: it has 3 Si at 1.69 to 1.73 Å, where C had 4 Si at 1.89 Å (of which 1 Si is now 2.46 Å away), and lies 0.9 Å off the site.", "The defect's own relaxation in DD-RSH-CAM gained 0.01 eV at +3, 0.01 eV at +2, 0.01 eV at +1, 0.00 eV at 0, 0.01 eV at −1, 0.00 eV at −2 and 0.00 eV at −3.", "At a charge of 0 the defect can capture a hole from the valence-band top, which frees 2.12 eV. The atoms then move, by 1.1 amu^½ Å in mass-weighted distance, and give 0.41 eV to phonons, so the emission peaks at 1.71 eV. Of that relaxation, 0.10 eV is the correction for the cell's size, mostly for the ions' polarisation beyond it. The motion and its forces are only those within the cell. By the forces that set off that motion, the phonons' mean energy is 80 meV, and so the Huang–Rhys factor is 5.1. That makes the band 0.43 eV wide at half its height in the cold, and 0.45 eV at 300 K. The two states' parabolas cross 1.8 eV up, which is the classical barrier to capture without light. Any error in DD-RSH-CAM's gap passes into these energies. Stiff modes rule the phonons' mean energy, so the Huang–Rhys factor is a lower bound. This hybrid's light, as it's calculated here, wasn't checked against measurement."]}, "run_times": ["HSE06 single point, with a search for lower states, in our DFT code, 2 runs (96 atoms): 10 to 12 s each on one H200.", "HSE06 relaxation, with a search for lower states, in our DFT code, 9 runs (96 atoms): 13 to 30 s each on one H200.", "HSE06 band edges of the host in our DFT code, 2 runs (8 atoms): 7 to 14 s each on 16 vCPUs (AMD EPYC, Intel Xeon).", "HSE06 relaxation of the host's own cell in our DFT code (8 atoms): 11 s on 8 vCPUs (AMD EPYC).", "DD-RSH-CAM single point, with a search for lower states, in our DFT code (96 atoms): 22 s on one H100.", "DD-RSH-CAM relaxation, with a search for lower states, in our DFT code (96 atoms): 14 s on one H100.", "DD-RSH-CAM band edges of the host in our DFT code, 2 runs (8 atoms): 10 to 22 s each on 16 vCPUs (AMD EPYC, Intel Xeon).", "DD-RSH-CAM relaxation of the host's own cell in our DFT code (8 atoms): 19 s on 8 vCPUs (AMD EPYC).", "DD-RSH-CAM relaxation, with a search for lower states, in our DFT code, 8 runs (96 atoms): 18 to 46 s each on one H200.", "DD-RSH-CAM single point, with a search for lower states, in our DFT code (96 atoms): 10 s on one H200.", "HSE06 single point of a reference in our DFT code, 2 runs (2 to 4 atoms): 5 to 26 s each on 8 vCPUs (AMD EPYC).", "r²SCAN single point, with a search for lower states, in our DFT code, 5 runs (96 atoms): 34 to 107 s each on 8 vCPUs (AMD EPYC, Intel Xeon).", "r²SCAN single point of a reference in our DFT code, 2 runs (2 to 4 atoms): 4 s each on 8 vCPUs (AMD EPYC).", "G₀W₀ of the host in our DFT code (8 atoms): 16 s on 16 vCPUs (AMD EPYC).", "G₀W₀ of a doped supercell in our DFT code, 3 runs (96 atoms): 76 to 106 s each on 16 vCPUs (AMD EPYC)."]}